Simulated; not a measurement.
{"formula": "Cr(SO4)F", "space_group": "C2/c", "property": "refractive index and optical absorption", "method": {"name": "r²SCAN+U by independent particles, moved to HSE06's gap, without excitons, local fields, phonons or spin–orbit coupling", "program": "dft", "known_error": "We have no test on magnets, and in our tests on 54 other crystals with direct gaps over 1.2 eV, it missed the refractive index measured below the gap by 3% on average."}, "notes": ["In a magnet one shift for all transitions is crude, and those within an ion's own shell, which colour many such crystals, are missing.", "The onsets share the error of HSE06's gap. In our tests on 44 magnetic insulators of 3d metals, HSE06 missed the measured gap, mostly an edge of absorption, by 0.7 eV on average, and was usually too wide.", "Coordinates of k are in the reciprocal axes of the conventional cell.", "The remaining notes are on the crystal's structure and ground state.", "In our tests on oxides, the gap in r²SCAN with a U missed measured ones by 0.5 eV on average, and was about as often too wide as too narrow.", "r²SCAN+U can choose the wrong magnetic order, or give one to a crystal that really has none."], "caution": "The crystal's structure or ground state is in some doubt; see the notes after the results.", "values": {"refractive_index_at_long_wavelengths": 1.73, "electronic_permittivity": 2.99, "refractive_index_at_589_nm": 1.75, "refractive_index_at_589_nm_by_polarisation": {"at 59° from a": 1.72, "along b": 1.76, "at 30° from c": 1.78}, "birefringence_at_long_wavelengths": 0.046, "birefringence_at_589_nm": 0.054, "abbe_number": 43, "onset_of_direct_absorption_at_1_per_μm_eV": 4.92, "onset_above_band_gap_eV": 0.21, "onset_of_direct_absorption_at_10_per_μm_eV": 5.77, "direct_absorption_at_589_nm_per_μm": 0, "efficiency_of_an_ideal_solar_cell_0.5_μm_thick_by_direct_absorption_percent": 0.0}, "structure": {"cell": {"a": 7.241, "b": 7.049, "c": 7.232, "beta": 119.74}, "sites": [["Cr", "4c", 0.25, 0.25, 0], ["S", "4e", 0, 0.1339, 0.25], ["O", "8f", 0.0982, 0.2609, 0.1619], ["O", "8f", 0.1642, 0.0163, 0.4221], ["F", "4e", 0, 0.6636, 0.25]], "relaxed_in": "r²SCAN+U (U = 1 eV on Cr)", "starting_structure": "a calculated one, made by putting other elements into a structure from the Materials Project or the Crystallography Open Database and relaxing it with the learned potential PET-OMat"}, "ground_state": {"method": "r²SCAN+U", "program": "dft", "energy_above_hull_meV_per_atom": 0, "magnetic_order": "antiferromagnetic"}, "notes_on_the_results": {"notes": ["Every transition is moved up by 1.59 eV, which makes the least direct gap 4.76 eV, as in HSE06. The band gap in HSE06 is 4.71 eV, and without phonons nothing is absorbed between the two.", "The transition across r²SCAN+U's least direct gap, at the zone-boundary point k = (0, 1, 0), is forbidden or nearly so: its Kane energy 2|p|²/m is under 0.01 eV. The first transition at that point whose mean Kane energy is 1 eV or more lies 1.01 eV higher.", "Some polarisation reaches 1 per μm at 4.89 eV, and at 5.15 eV all of them do, a spread of 0.27 eV. The first polarisation lies at 5° from a and the last perpendicular to the ab plane, 84° apart.", "Up to 12 eV, the mean ε₂, smoothed, has peaks of 2.1 at 6.3 eV, 2.0 at 7.1 eV, 2.8 at 7.7 eV and 2.6 at 9.5 eV.", "The remaining notes are on the crystal's structure and ground state.", "In rougher runs, whose k-points may differ, another magnetic order has nearly the lowest one's energy, and a gap in r²SCAN+U that is about 0.4 eV narrower."]}, "run_times": {"this_property": ["HSE06 single point with band energies (14 atoms, 45 k-points, bands at 6 k-points, spin-polarised): 27 s on 16 vCPUs (AMD EPYC).", "r²SCAN+U single point with independent-particle optics, 2 runs (14 atoms, 243 k-points, spin-polarised): 32 s (1 k-point for the optics, 32 empty bands) and 9.6 min (48 empty bands) on 16 vCPUs (AMD EPYC).", "Together these used 2.8 vCPU-hours."]}}